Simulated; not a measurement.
{"formula": "GaAlCrF6", "space_group": "C2", "property": "magnetic ground state among collinear orders", "method": {"name": "r²SCAN+U (U = 1 eV on Cr)", "program": "dft", "known_error": "On oxides and halides with a U in our tests, it told rightly whether a magnet has a net moment or is an antiferromagnet in 158 of 184, missed measured ordered moments by 0.3 μB on average, and gave an order to 10 of 11 that really have none. Its competing phases and elements may have used one too. Put on one zero, their energies agreed within 0.13 meV per atom in nine of ten, but about one magnetic run in fifty ended in another state."}, "notes": ["The moments are spins alone, and a site's is that within a sphere whose radius is about 0.4 of its atom's shortest bond.", "In our tests on five chlorides and bromides, the gap in r²SCAN with a U was up to 1.5 eV too narrow. We have tested no fluoride, whose gap may be several eV too narrow."], "caution": "Some of these results are doubtful; see the notes after them.", "structure": {"cell": {"a": 5.582, "b": 8.828, "c": 5.471, "beta": 90.83}, "sites": [["Ga", "2a", 0, 0, 0], ["Al", "2b", 0, 0.3118, 0.5], ["Cr", "2b", 0, 0.6501, 0.5], ["F", "4c", 0.1147, 0.4693, 0.6887], ["F", "4c", 0.1252, 0.176, 0.7085], ["F", "4c", 0.215, 0.8043, 0.6592]], "relaxed_in": "r²SCAN+U (U = 1 eV on Cr)", "starting_structure": "a calculated one from the Alexandria database"}, "values": {"magnetic_order": "ferromagnetic", "kind_of_order_is_decided_in_this_method": false, "net_moment_μB_per_formula_unit": 4.0, "magnetisation_T": 0.35, "site_moments_μB": {"Cr": 3.14}, "list_of_orders": [{"order": "spins opposed in all of the Cr–Cr pairs at 5.22 Å and all at 5.47 Å", "energy_meV_per_magnetic_atom": -0.2}, {"order": "spins opposed in all of the Cr–Cr pairs at 5.22 Å and none at 5.47 Å", "energy_meV_per_magnetic_atom": -0.1}, {"order": "parallel spins", "energy_meV_per_magnetic_atom": 0}, {"order": "spins opposed in none of the Cr–Cr pairs at 5.22 Å and all at 5.47 Å", "energy_meV_per_magnetic_atom": 0.1}]}, "ground_state": {"method": "r²SCAN+U", "program": "dft", "energy_above_hull_meV_per_atom": 162}, "notes_on_the_results": {"notes": ["By their coarse meshes of k-points, the list's energies can be several meV off.", "The lowest orders that were compared lie within 1 meV per magnetic atom of each other, so in this method the crystal would order only below about 10 K, if at all, unless other pairs of spins couple more strongly.", "The magnetic order is undecided, since the lowest states are too close to rank with confidence. One of them has opposed spins and no net moment, and the values are for another.", "No state is clearly lower than this one, of those found from six collinear starts. The list's distances and energies, per Cr, are from rougher runs with fewer k-points, on the structure relaxed from parallel spins. With the full k-points, and relaxed only where that promised a gain, the best other state lies 0.2 meV per Cr lower. That is so slight that parallel spins are shown by convention. The gap depends on the order: in r²SCAN+U and on the same k-points, another state, with opposed spins and no net moment, has a gap that is 0.07 eV wider. The list leaves out further states, from +0.2 up.", "The electrons with a U may settle in several states, and this is the lowest that a search found in this cell."]}}